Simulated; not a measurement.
{"material": "amorphous Zr₅₃Ba₄₇ oxynitride with 30% N", "family": "amorphous high-κ oxides", "design": {"base": "Zr", "second": "Ba", "second_percent": 47, "third": null, "third_percent": 0, "fourth": null, "fourth_percent": 0, "nitrogen": 30}, "nominal_atomic_percent": {"Ba": 20.17, "N": 17.13, "O": 39.96, "Zr": 22.74}, "method": "The learned potential PET-MAD-S 1.6 cooled 6 melts of about 102 atoms (starting temperature 4100 to 4400 K) at 90 to 98 K/ps, with its pressure corrected to DFT's, to 45% of their starting temperature, and then to 300 K in a few ps. r²SCAN+rVV10 then relaxed each glass's atoms and volume at 0 K. Springs kept the hot anions from pairing. So fast a quench leaves more disorder than a real glass has, and the composition may really crystallise or unmix. VASP then calculated the cells in r²SCAN+rVV10 at one k-point, without spin. A cell counts as relaxed if no force is over 0.15 eV/Å. A learned potential proposes how the ions follow a strain or a field, and directions in which it slides are pinned. That can leave one cell's modulus a fifth too high. The moduli are Voigt's averages, an upper bound. Neighbours are counted within 1.32 times the cation's usual distance to its three nearest anions, and their means are over the cations. The mean bond length averages each kind of bond's median. The formation energy is from the elements' crystals and molecules, whose runs had their own cutoff and k-meshes, with no correction. The electrons' responses are plain r²SCAN's. The spectrum is of independent electrons on a finer mesh, with the empty bands raised by HSE06's shift. Tauc's line is fitted where α is 30,000 to 200,000 per cm, and no gap is given where it ends well below the cells' lowest transitions. The index is at 633 nm, from ε∞ in a finite field, with that spectrum's dispersion.", "check_against_measurements": {"summary": "Against measurements on dense films and bulk glasses of oxides and oxynitrides, this method's mean error, and its root-mean-square error in a change, were: density 1% low and 5% (45 cases); Young's modulus 18% low and 21% (29 cases); index 1% high and 3% (34 cases); dielectric constant κ 3% low and 37% (76 cases); Tauc gap 13% low and 23% (31 cases, and 1 with no value). Over amorphous materials of all sorts, they were 1% high and 2% for 50 bond lengths, and 1% high and 13% for 53 coordination numbers. No formation energy or thermal conductivity was compared.", "properties": {"density": {"bar": "met", "least_change_taken_as_resolved": "12%"}, "Young's modulus": {"bar": "missed, with an error in a change of 21% (23% among films), against a bar of 11% and 64% for predicting no change", "least_change_taken_as_resolved": "26%"}, "refractive index": {"bar": "missed, with an error in a change of 4.1% among films, against a bar of 3.5% and 19% for predicting no change", "least_change_taken_as_resolved": "7%"}, "dielectric constant κ": {"bar": "missed, with an error in a change of 37% (45% among films), against a bar of 15% and 90% for predicting no change", "least_change_taken_as_resolved": "57%"}, "Tauc gap": {"bar": "missed, with an error in a change of 23%, against a bar of 9% and 39% for predicting no change", "least_change_taken_as_resolved": "26%"}, "mean bond length": {"bar": "missed, with an error in a change of 2.7% among films, against a bar of 2% and 22% for predicting no change", "least_change_taken_as_resolved": "4%"}, "mean coordination number": {"bar": "missed, with an error in a change of 13% (15% among films), against a bar of 10% and 69% for predicting no change", "least_change_taken_as_resolved": "17%"}}}, "known_limit": "In the comparison with measurements, five of nine films with much La or Zr had a calculated κ of 1.6 to 1.8 times the measured one, though two of LaLuO₃ had a third too little. So a rise in κ that comes from adding either may not be real.", "density_g_per_cm3": {"mean": 5.343, "standard_error": 0.04, "cells": 6}, "youngs_modulus_gpa": {"mean": 69.891, "standard_error": 2.268, "cells": 6}, "refractive_index": {"mean": 2.171, "standard_error": 0.018, "cells": 4}, "static_dielectric_constant": {"mean": 19.095, "standard_error": 0.972, "cells": 4}, "tauc_gap_ev": {"mean": 3.314, "standard_error": 0.039, "cells": 4}, "mean_coordination": {"mean": 5.822, "standard_error": 0.035, "cells": 6}, "mean_bond_length_angstrom": {"mean": 2.456, "standard_error": 0.002, "cells": 6}, "formation_energy_ev_per_atom": {"mean": -2.774, "standard_error": 0.011, "cells": 6}, "reuss_lower_bound_on_youngs_modulus_gpa": 61.785, "neighbours": {"Ba": {"N": {"number": 1.452, "median_distance_angstrom": 2.905}, "O": {"number": 5.048, "median_distance_angstrom": 2.73}}, "N": {"Ba": {"number": 1.698, "median_distance_angstrom": 2.905}, "Zr": {"number": 2.868, "median_distance_angstrom": 2.133}}, "O": {"Ba": {"number": 2.555, "median_distance_angstrom": 2.73}, "Zr": {"number": 1.743, "median_distance_angstrom": 2.094}}, "Zr": {"N": {"number": 2.171, "median_distance_angstrom": 2.133}, "O": {"number": 3.05, "median_distance_angstrom": 2.094}}}, "spectrum": {"note": "Near and below the gap it includes the defect states that so fast a quench leaves.", "photon_energy_ev": [2.3, 2.8, 3.3, 3.8, 4.3, 4.8, 5.3, 5.8, 6.3], "epsilon_2": [0.0, 0.012, 0.045, 0.406, 1.354, 2.285, 3.211, 3.806, 4.404]}, "notes_on_the_results": {"remarks": ["HSE06's highest filled and lowest empty levels at Γ, which may be a defect's, lie 3.26, 3.12, 2.70, 3.42 eV apart in the cells. It puts the six levels on each side of the gap 0.79 eV further apart, on average, than r²SCAN does.", "Tauc's line is fitted to the cells' mean r²SCAN spectrum of independent electrons, raised by that much, where α is 30,000 to 200,000 cm⁻¹. α first reaches 10,000 cm⁻¹ at 3.55 eV and 100,000 cm⁻¹ at 4.25 eV.", "The cells' own indices are 2.179, 2.198, 2.189, 2.117, and those cells' mean density is 5.334 g/cm³."]}, "run_times": ["melt and quench on the learned potential PET-MAD-S 1.6 (with VASP's single points, to correct its pressure), 6 runs (98 to 105 atoms): 7,634 to 9,557 s each on 4 vCPUs (AMD EPYC).", "r²SCAN+rVV10 relaxation in VASP, 6 runs (98 to 105 atoms): 688 to 1,620 s each on 16 vCPUs (AMD EPYC, Intel Xeon).", "r²SCAN response to a field in VASP, 4 runs (98 to 105 atoms): 1,868 to 4,744 s each on 16 vCPUs (AMD EPYC, Intel Xeon).", "r²SCAN+rVV10 force constants in VASP, 4 runs (98 to 105 atoms): 1,052 to 1,100 s each on 16 vCPUs (AMD EPYC, Intel Xeon).", "r²SCAN+rVV10 elastic constants in VASP, 6 runs (98 to 105 atoms): 1,124 to 1,829 s each on 16 vCPUs (AMD EPYC, Intel Xeon).", "HSE06 levels in VASP, 4 runs (98 to 105 atoms): 368 to 654 s each on 16 vCPUs (AMD EPYC, Intel Xeon).", "r²SCAN optical spectrum in VASP, 4 runs (98 to 105 atoms): 971 to 1,563 s each on 16 vCPUs (AMD EPYC, Intel Xeon)."]}